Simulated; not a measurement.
{"series": "Core levels after adsorption of ethyl compounds, EtX, on bare Rh(111)", "what_changes": "the head group X", "about": "These values are gathered from the members' own records, and the series may have further members that aren't given here. A pair of members is compared in the methods that have both. The methods disagree on it if two put it in opposite orders, each by more than any stated margin, and it's otherwise too close to tell if one is within that margin. Signs are counted likewise. A percentage is null where the mean size is within the margin. Agreement between methods doesn't show that they're right.", "quantities": [{"quantity": "O 1s binding energy from the Fermi level, in eV", "methods_and_checks": ["Plane-wave PAW DFT in VASP 6.6.1, as the difference of total energies with and without a core hole, corrected on a surface for the hole's periodic images. Each functional takes the same structure, which r²SCAN+rVV10 in our DFT code relaxed, mostly from a learned potential's proposal. Each element's binding energies are tied to one measured line, so the functionals' agreement on their size shows little, and it's their changes between members that test them. The runs have a frozen core, and on our test molecules r²SCAN's 2p shifts of Al, Si, P and S were on average 6 to 7% larger than all-electron PySCF's, by up to 0.6 eV, and some metals' were off by as large a share or more. A small shift whose initial- and final-state parts nearly cancel can be off by a larger one. A member with unlike atoms of an element gives the sort that its note names. Unless the quantity names an element, that atom can be of another element from one member to the next, as the one that binds comes first. Outside metals each face has its own zero, its vacuum level, so a change of binding energy between faces includes that of their potentials, and spectra wouldn't show it as it stands. Members can differ in their site and coverage, and their own records have the known errors."], "members": [{"member": "EtOH", "note": "1s of O in EtOH, bonded to H and C, and to Rh of the surface", "r²SCAN": 532.75, "RPBE": 532.74, "PBEsol": 532.69}, {"member": "EtCOOH", "note": "1s of O in EtCOOH, bonded to C, and to Rh of the surface; its sort is unchecked against measurements", "r²SCAN": 532.18, "RPBE": 532.06, "PBEsol": 532.13}], "agreement": {"margin": 0.1, "all methods": {"on_each_member's_sign": {"agree": 2, "disagree": 0}, "on_each_pair's_order": {"agree": 1, "disagree": 0}}, "RPBE against r²SCAN": {"on_each_member's_sign": {"agree": 2, "disagree": 0}, "on_each_pair's_order": {"agree": 1, "disagree": 0}, "mean_difference": -0.065, "mean_absolute_difference_as_percent_of_the_mean_size": 0.0, "mean_absolute_difference_in_changes_between_members_as_percent_of_their_mean_size": 19.3}, "PBEsol against r²SCAN": {"on_each_member's_sign": {"agree": 2, "disagree": 0}, "on_each_pair's_order": {"agree": 1, "disagree": 0}, "mean_difference": -0.055, "mean_absolute_difference_as_percent_of_the_mean_size": 0.0, "mean_absolute_difference_in_changes_between_members_as_percent_of_their_mean_size": 1.8}}}, {"quantity": "shift of the named atom's line from the free molecule's, in eV", "methods_and_checks": ["Plane-wave PAW DFT in VASP 6.6.1, as the difference of total energies with and without a core hole, corrected on a surface for the hole's periodic images. Each functional takes the same structure, which r²SCAN+rVV10 in our DFT code relaxed, mostly from a learned potential's proposal. Each element's binding energies are tied to one measured line, so the functionals' agreement on their size shows little, and it's their changes between members that test them. The runs have a frozen core, and on our test molecules r²SCAN's 2p shifts of Al, Si, P and S were on average 6 to 7% larger than all-electron PySCF's, by up to 0.6 eV, and some metals' were off by as large a share or more. A small shift whose initial- and final-state parts nearly cancel can be off by a larger one. A member with unlike atoms of an element gives the sort that its note names. Unless the quantity names an element, that atom can be of another element from one member to the next, as the one that binds comes first. Outside metals each face has its own zero, its vacuum level, so a change of binding energy between faces includes that of their potentials, and spectra wouldn't show it as it stands. Members can differ in their site and coverage, and their own records have the known errors."], "members": [{"member": "EtOH", "note": "1s of O in EtOH, bonded to H and C, and to Rh of the surface; counted from free EtOH's O bonded to H and C", "r²SCAN": -0.88, "RPBE": -1.03, "PBEsol": -0.86}, {"member": "EtSH", "note": "2p3/2 of S in EtSH, bonded to H and C, and to 2 Rh of the surface; counted from free EtSH's S bonded to H and C; its sort is unchecked against measurements", "r²SCAN": 0.02, "RPBE": -0.16, "PBEsol": 0.08}, {"member": "EtCOOH", "note": "1s of O in EtCOOH, bonded to C, and to Rh of the surface; counted from free EtCOOH's O bonded to C; its sort is unchecked against measurements", "r²SCAN": -0.74, "RPBE": -0.92, "PBEsol": -0.7}], "agreement": {"margin": 0.1, "all methods": {"on_each_member's_sign": {"agree": 2, "disagree": 0, "too_close_to_tell": 1}, "on_each_pair's_order": {"agree": 3, "disagree": 0}}, "RPBE against r²SCAN": {"on_each_member's_sign": {"agree": 2, "disagree": 0, "too_close_to_tell": 1}, "on_each_pair's_order": {"agree": 3, "disagree": 0}, "mean_difference": -0.17, "mean_absolute_difference_as_percent_of_the_mean_size": 31.1, "mean_absolute_difference_in_changes_between_members_as_percent_of_their_mean_size": 3.3}, "PBEsol against r²SCAN": {"on_each_member's_sign": {"agree": 2, "disagree": 0, "too_close_to_tell": 1}, "on_each_pair's_order": {"agree": 3, "disagree": 0}, "mean_difference": 0.04, "mean_absolute_difference_as_percent_of_the_mean_size": 7.3, "mean_absolute_difference_in_changes_between_members_as_percent_of_their_mean_size": 4.4}}}, {"quantity": "C 1s binding energy from the Fermi level, in eV", "methods_and_checks": ["Plane-wave PAW DFT in VASP 6.6.1, as the difference of total energies with and without a core hole, corrected on a surface for the hole's periodic images. Each functional takes the same structure, which r²SCAN+rVV10 in our DFT code relaxed, mostly from a learned potential's proposal. Each element's binding energies are tied to one measured line, so the functionals' agreement on their size shows little, and it's their changes between members that test them. The runs have a frozen core, and on our test molecules r²SCAN's 2p shifts of Al, Si, P and S were on average 6 to 7% larger than all-electron PySCF's, by up to 0.6 eV, and some metals' were off by as large a share or more. A small shift whose initial- and final-state parts nearly cancel can be off by a larger one. A member with unlike atoms of an element gives the sort that its note names. Unless the quantity names an element, that atom can be of another element from one member to the next, as the one that binds comes first. Outside metals each face has its own zero, its vacuum level, so a change of binding energy between faces includes that of their potentials, and spectra wouldn't show it as it stands. Members can differ in their site and coverage, and their own records have the known errors."], "members": [{"member": "EtOH", "note": "1s of C in EtOH, bonded to 2 H, O and C", "r²SCAN": 286.22, "RPBE": 286.18, "PBEsol": 286.03}, {"member": "EtSH", "note": "1s of C in EtSH, bonded to 2 H, C and S; its sort is unchecked against measurements", "r²SCAN": 285.04, "RPBE": 285.0, "PBEsol": 284.97}, {"member": "EtCOOH", "note": "1s of C in EtCOOH, bonded to 2 O and C; its sort is unchecked against measurements", "r²SCAN": 287.62, "RPBE": 287.38, "PBEsol": 287.48}], "agreement": {"margin": 0.1, "all methods": {"on_each_member's_sign": {"agree": 3, "disagree": 0}, "on_each_pair's_order": {"agree": 3, "disagree": 0}}, "RPBE against r²SCAN": {"on_each_member's_sign": {"agree": 3, "disagree": 0}, "on_each_pair's_order": {"agree": 3, "disagree": 0}, "mean_difference": -0.107, "mean_absolute_difference_as_percent_of_the_mean_size": 0.0, "mean_absolute_difference_in_changes_between_members_as_percent_of_their_mean_size": 7.8}, "PBEsol against r²SCAN": {"on_each_member's_sign": {"agree": 3, "disagree": 0}, "on_each_pair's_order": {"agree": 3, "disagree": 0}, "mean_difference": -0.133, "mean_absolute_difference_as_percent_of_the_mean_size": 0.0, "mean_absolute_difference_in_changes_between_members_as_percent_of_their_mean_size": 4.7}}}, {"quantity": "shift from the substrate's own line, of a surface atom that the species has changed, in eV", "methods_and_checks": ["Plane-wave PAW DFT in VASP 6.6.1, as the difference of total energies with and without a core hole, corrected on a surface for the hole's periodic images. Each functional takes the same structure, which r²SCAN+rVV10 in our DFT code relaxed, mostly from a learned potential's proposal. Each element's binding energies are tied to one measured line, so the functionals' agreement on their size shows little, and it's their changes between members that test them. The runs have a frozen core, and on our test molecules r²SCAN's 2p shifts of Al, Si, P and S were on average 6 to 7% larger than all-electron PySCF's, by up to 0.6 eV, and some metals' were off by as large a share or more. A small shift whose initial- and final-state parts nearly cancel can be off by a larger one. A member with unlike atoms of an element gives the sort that its note names. Unless the quantity names an element, that atom can be of another element from one member to the next, as the one that binds comes first. Outside metals each face has its own zero, its vacuum level, so a change of binding energy between faces includes that of their potentials, and spectra wouldn't show it as it stands. Members can differ in their site and coverage, and their own records have the known errors."], "members": [{"member": "EtOH", "note": "3d5/2 of surface Rh bonded to 9 Rh, and to O of the species", "r²SCAN": -0.2, "RPBE": -0.23, "PBEsol": -0.21}, {"member": "EtSH", "note": "3d5/2 of surface Rh bonded to 9 Rh, and to S of the species; its sort is unchecked against measurements", "r²SCAN": -0.12, "RPBE": -0.14, "PBEsol": -0.15}, {"member": "EtCOOH", "note": "3d5/2 of surface Rh bonded to 9 Rh, and to O of the species; its sort is unchecked against measurements", "r²SCAN": -0.11, "RPBE": -0.15, "PBEsol": -0.13}], "agreement": {"margin": 0.1, "all methods": {"on_each_member's_sign": {"agree": 3, "disagree": 0}, "on_each_pair's_order": {"agree": 0, "disagree": 0, "too_close_to_tell": 3}}, "RPBE against r²SCAN": {"on_each_member's_sign": {"agree": 3, "disagree": 0}, "on_each_pair's_order": {"agree": 0, "disagree": 0, "too_close_to_tell": 3}, "mean_difference": -0.03, "mean_absolute_difference_as_percent_of_the_mean_size": 20.9, "mean_absolute_difference_in_changes_between_members_as_percent_of_their_mean_size": null}, "PBEsol against r²SCAN": {"on_each_member's_sign": {"agree": 3, "disagree": 0}, "on_each_pair's_order": {"agree": 0, "disagree": 0, "too_close_to_tell": 3}, "mean_difference": -0.02, "mean_absolute_difference_as_percent_of_the_mean_size": 14.0, "mean_absolute_difference_in_changes_between_members_as_percent_of_their_mean_size": null}}}]}